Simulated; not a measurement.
{"formula": "SrAgBiF6", "space_group": "P4_2nm", "property": "relaxed structure and formation energy", "method": {"name": "r²SCAN", "program": "dft", "known_error": "On oxides and halides in our tests, it missed measured formation enthalpies by 0.07 eV per atom and volumes by 1% on average. Its competing phases and elements may have used any of our builds. Put on one zero, their energies agreed within 0.13 meV per atom in nine of ten, but about one magnetic run in fifty ended in another state."}, "notes": ["A learned potential took the relaxation's first steps, and DFT finished it. No distortion of lower symmetry was looked for, except any that an order of spins or orbitals brings, so the crystal may be unstable against one.", "The values with spin–orbit coupling rest on a further run, with no atom moved. All the others leave it out. In our tests on four compounds of Pb, formation energies lay 0.12 eV per atom below measured enthalpies on average without the coupling, and 0.03 below with it.", "The hull is built from a list of measured and predicted phases of these elements, in the same method. Most of those were relaxed by a learned potential and then loosely by DFT, which in a few left the potential's cell as it was.", "In our tests the cohesive energies of 22 transition metals missed by 0.4 eV per atom on average, and a compound carries its elements' errors in proportion.", "Without spin–orbit coupling, which lowers free atoms of Tl, Pb, Bi and Po, the cohesive energy is too high.", "A label such as F1 counts that element's sites, in the structure's order.", "Our list of phases has no other structure of this formula, so none was compared.", "r²SCAN puts Cu's and Ag's filled d levels too high, so such a compound's gap is typically 1 to 2 eV too narrow, and can close.", "With spin–orbit coupling a gap in r²SCAN is usually too narrow, so it needn't be nearer the real one than the gap without."], "values": {"formation_energy_eV_per_atom": -2.737, "energy_above_hull_meV_per_atom": 107, "cohesive_energy_eV_per_atom": 4.09, "band_gap_eV": 3.77, "gap_is_direct": false, "least_direct_gap_eV": 3.83, "density_g_per_cm3": 5.16, "volume_Å3_per_atom": 18.55, "magnetic_order": "none", "formation_energy_with_spin_orbit_eV_per_atom": -2.67, "band_gap_with_spin_orbit_eV": 3.18, "least_direct_gap_with_spin_orbit_eV": 3.22, "dimensions_of_bonding": 3, "is_polar": true, "nearest_neighbours_Å": {"Bi–F": 2.25, "Ag–F": 2.38, "Sr–F": 2.4}, "neighbours": {"Ag": "6 F (2 at 2.38, 2 at 2.52 and 2 at 2.55 Å) [AgF₆ octahedron, angles 68 to 107°]", "Sr": "6 F (2 at 2.40, 2 at 2.41 and 2 at 2.44 Å) [SrF₆ octahedron, angles 73 to 103°]", "Bi": "6 F (2 at 2.25, 2 at 2.26 and 2 at 2.31 Å) [BiF₆ octahedron, angles 77 to 102°]", "F1": "1 Bi at 2.31 Å, 1 Ag at 2.38 Å and 1 Sr at 2.44 Å", "F2": "1 Bi at 2.25 Å, 1 Sr at 2.40 Å and 1 Ag at 2.55 Å", "F3": "1 Bi at 2.26 Å, 1 Sr at 2.41 Å and 1 Ag at 2.52 Å"}, "shortest_distances_of_other_pairs_Å": {"Sr–Bi": 3.77, "Ag–Sr": 3.81, "Ag–Bi": 3.84}, "lowest_mixture_of_other_formulas": [{"formula": "Sr4Bi3F17", "space_group": "P1", "share_of_atoms": 0.667, "formation_energy_eV_per_atom": -3.443, "structure_is_by_analogy": true}, {"formula": "AgF", "space_group": "P6_3/mmc", "share_of_atoms": 0.208, "formation_energy_eV_per_atom": -1.159, "structure_is_from": "our own calculations"}, {"formula": "AgBi4F13", "space_group": "I-4", "share_of_atoms": 0.125, "formation_energy_eV_per_atom": -2.462, "structure_is_by_analogy": true}], "energy_above_that_mixture_meV_per_atom": 107}, "structure": {"cell": {"a": 5.406, "c": 11.425}, "sites": [["Ag", "2a", 0, 0, 0], ["Sr", "2a", 0, 0, 0.3338], ["Bi", "2a", 0, 0, 0.664], ["F", "4c", 0.1889, 0.1889, 0.5061], ["F", "4c", 0.1871, 0.1871, 0.8155], ["F", "4c", 0.2047, 0.2047, 0.1731]], "relaxed_in": "r²SCAN", "before_relaxation": {"source": "a calculated one from the Alexandria database", "space_group": "P4_2nm", "cell": {"a": 5.514, "c": 11.457}, "sites": [["Ag", "2a", 0, 0, 0], ["Sr", "2a", 0, 0, 0.3323], ["Bi", "2a", 0, 0, 0.6642], ["F", "4c", 0.1867, 0.1867, 0.5068], ["F", "4c", 0.1898, 0.1898, 0.8147], ["F", "4c", 0.2078, 0.2078, 0.1734]]}}, "notes_on_the_results": {"notes": ["Through its 6 F, Ag shares edges with 1 Sr and 1 Bi, and corners with 4 Sr and 4 Bi. Through its 6 F, Sr shares edges with 1 Ag and 1 Bi, and corners with 4 Ag and 4 Bi. Through its 6 F, Bi shares edges with 1 Ag and 1 Sr, and corners with 4 Ag and 4 Sr.", "The formation energy is relative to fcc Ag, fcc Sr (ferromagnetic in r²SCAN, unlike the real metal; the moments lower that metal by about 8 meV per Sr atom), rhombohedral Bi and F₂ molecules.", "The AgF in the mixture lies 20 meV per atom below a measured form, which is in space group Fm-3m (COD 9008598).", "No moments survive from a start with parallel spins.", "The band gap is indirect, from A to a point near k = (0.5, 0.06, 0.5). The least direct gap lies at a point near k = (0.5, 0.1, 0.5). Here k is in the reciprocal axes of the conventional cell."]}, "run_times": {"relaxation_and_ground_state": ["The learned potential PET-MAD, first guess at the structure, which DFT may not use (18 atoms): 17 s on 4 vCPUs (AMD EPYC).", "r²SCAN single point, 3 runs (18 atoms): from 12 s (16 k-points) to 35 s (128 k-points) on 4 vCPUs (AMD EPYC), summing to 74 s.", "r²SCAN relaxation (18 atoms, 32 k-points, 5 steps): 23 s on 4 vCPUs (AMD EPYC).", "r²SCAN single point with band energies (18 atoms, 32 k-points, bands at 43 k-points): 14 s on 16 vCPUs (AMD EPYC).", "r²SCAN single point with band energies, 2 runs (18 atoms, 32 k-points): 23 s (bands at 18 k-points) and 27 s (bands at 26 k-points) on 4 vCPUs (AMD EPYC).", "r²SCAN+SOC single point with band energies, 2 runs (18 atoms, 16 k-points): 26 s (with a search for the band edges over many further k-points) and 27 s (bands at 14 k-points) on 16 vCPUs (AMD EPYC).", "Together these used 29 vCPU-minutes."]}}